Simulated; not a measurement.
{"formula": "W3O7F", "space_group": "Cmmm", "property": "band gap", "method": {"name": "HSE06, without phonons or spin–orbit coupling", "program": "dft", "known_error": "In our tests HSE06 left no gap in two magnets that are measured to have one of about 1 eV or more."}, "notes": ["The calculation keeps the crystal's symmetry, so it could miss a gap that needs orbitals or charges to order, or atoms to pair.", "Spin–orbit coupling, which is left out, can open a gap in a partly filled 4d or 5d shell.", "An atomic sphere holds only a third to three quarters of a 4d or 5d ion's spin.", "The remaining notes are on the crystal's structure and ground state.", "The magnetic orders were compared without spin–orbit coupling, which is strong on W, and can change which is lowest.", "r²SCAN+U can choose the wrong magnetic order, or give one to a crystal that really has none.", "A U can give moments to a compound with one d electron that really has none, as it does the metal SrVO₃, and VO₂, whose ions really pair."], "caution": "The crystal's structure or ground state is in some doubt; see the notes after the results.", "values": {"band_gap_eV": 0.0, "sizes_of_the_largest_moments_within_atomic_spheres_μB": {"W": 0.54}}, "structure": {"cell": {"a": 6.247, "b": 10.881, "c": 3.794}, "sites": [["W", "2a", 0, 0, 0], ["W", "4i", 0, 0.3036, 0], ["O", "2d", 0, 0, 0.5], ["O", "4j", 0, 0.3084, 0.5], ["O", "8p", 0.1893, 0.1503, 0], ["F", "2b", 0.5, 0, 0]], "relaxed_in": "r²SCAN+U (U = 3 eV on W)", "starting_structure": "a calculated one from the Materials Project"}, "ground_state": {"method": "r²SCAN+U", "program": "dft", "energy_above_hull_meV_per_atom": 11, "band_gap_eV": 0.0, "band_gap_with_spin_orbit_eV": 0.0, "magnetic_order": "antiferromagnetic", "kind_of_order_is_decided_in_this_method": false}, "notes_on_the_results": {"notes": ["The remaining notes are on the crystal's structure and ground state.", "The magnetic order is undecided, since the lowest states are too close to rank with confidence.", "A U works against bonds between atoms of Mo or W, and favours moments in their place. In this crystal, atoms of Mo or W have moments, and their polyhedra share edges or faces. Not all such neighbours really bond. But if these do, their moments, their couplings and the gap may be false, and a form with shorter bonds may be more stable. An oxide may also seem much more stable than it is: of 36 with such moments, the U lowered the energy above the hull in 28, and by over 100 meV per atom in 11.", "The crystal comes out as a metal with its U, which suits insulators: a U favours moments, and an order of charges or orbitals that would open a gap can be missed."]}, "run_times": {"this_property": ["HSE06 single point with band energies (22 atoms, 72 k-points, bands at 7 k-points, spin-polarised): 93 s on 16 vCPUs (Intel Xeon).", "HSE06 single point with band energies (22 atoms, 72 k-points, bands at 7 k-points, spin-polarised): 2.1 min on 32 vCPUs (Intel Xeon).", "PBEsol+U single point, 2 runs (22 atoms, 12 k-points, spin-polarised): 10 to 11 s each on 4 vCPUs (Intel Xeon).", "PBEsol+U search for the lowest filling of the orbitals (22 atoms, 12 k-points, spin-polarised, light settings): 2.4 min on 4 vCPUs (Intel Xeon).", "Together these used 1.7 vCPU-hours."]}}